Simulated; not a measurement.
{"formula": "PbS2", "space_group": "Pa-3", "property": "band gap under pressure", "method": {"name": "r²SCAN+rVV10, from cells of slightly less and more volume with the shape and atoms relaxed, at 0 K", "program": "dft", "known_error": "In our tests of r²SCAN on nine mostly stiff crystals without moments, the gap's dE/d ln V was on average 1.0 eV from the measured one and its dE/dP 7 meV per GPa, though a soft crystal's error per GPa can be many times that."}, "notes": ["The slopes leave out spin–orbit coupling, which can change them.", "The remaining notes are on the crystal's structure and ground state.", "Without spin–orbit coupling, the gap in r²SCAN+rVV10 of a compound of Pb, Bi or Po can be far wider than the real one, as it is in PbTe and Bi₂Te₃.", "With spin–orbit coupling a gap in r²SCAN+rVV10 is usually too narrow, so it needn't be nearer the real one than the gap without."], "caution": "The crystal's structure or ground state is in some doubt; see the notes after the results.", "structure": {"cell": {"a": 6.885}, "sites": [["Pb", "4a", 0, 0, 0], ["S", "8c", 0.4128, 0.4128, 0.4128]], "relaxed_in": "r²SCAN+rVV10", "starting_structure": "a calculated one from the Open Quantum Materials Database"}, "values": {"gap_slope_with_pressure_meV_per_GPa": -49.8, "gap_slope_with_log_volume_eV": 2.43, "least_direct_gap_slope_with_log_volume_eV": 1.52, "hydrostatic_bulk_modulus_GPa": 48.8}, "ground_state": {"method": "r²SCAN+rVV10", "program": "dft", "energy_above_hull_meV_per_atom": 73, "band_gap_eV": 0.95, "band_gap_with_spin_orbit_eV": 0.68, "magnetic_order": "none"}, "notes_on_the_results": {"notes": ["With 2% less and more volume (steps of 0.02 in ln V), and the shape and atoms relaxed, the pressure changes by +1.02 and −0.93 GPa, which is a bulk modulus of 48.8 GPa.", "The r²SCAN+rVV10 gap changes by −50 meV when squeezed and by +47 meV when stretched, so dE/d ln V is 2.43 eV and dE/dP is −49.8 meV per GPa.", "The least direct gap changes by −32 meV when squeezed and by +29 meV when stretched, so its dE/d ln V is 1.52 eV and its dE/dP is −31.1 meV per GPa.", "The remaining notes are on the crystal's structure and ground state.", "Another structure of this formula, one from the Materials Project in space group I4/mcm, lies 46 meV per atom below the crystal."]}, "run_times": {"this_property": ["r²SCAN+rVV10 relaxation in a fixed cell, 3 runs (12 atoms, 128 k-points): from 6 s (1 step) to 10 s (3 steps) on 16 vCPUs (AMD EPYC), summing to 23 s.", "r²SCAN+rVV10 single point with band energies, 3 runs (12 atoms, bands at 19 k-points): from 8 s (32 k-points) to 10 s (5×5×5 k-mesh) on 4 vCPUs (AMD EPYC), summing to 28 s.", "Together these used 8.0 vCPU-minutes."]}}